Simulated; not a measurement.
{"formula": "EuPtAs", "space_group": "I4_1md", "property": "surface energy and work function", "of": {"face": "(0 0 1)", "terminations": ["half a plane of Eu, with As at 1.22 Å beneath it as cut", "half a plane of Eu, with Pt at 1.25 Å beneath it as cut"]}, "method": {"name": "r²SCAN on a slab", "program": "dft", "known_error": "In our r²SCAN tests on four faces of Fe and Ni, work functions were 0.25 to 1.0 eV too low, and Fe's mean surface energy matched measurement; other magnets' are untested."}, "notes": ["The slab was started in the crystal's magnetic order, and no other was tried at the face.", "The surface stress is rough: in our test on one face of a metal, it went from 0.8 to 1.9 N/m with the mesh and the thickness.", "The moments are sizes, for each element's outermost atoms, however deep those lie. Each is within a sphere whose radius is about 0.4 of its atom's shortest bond, so a change in that bond at the face changes the value by that alone.", "The cut leaves half of one plane on each side, and a face that ends in a whole plane can have very different values.", "The cut breaks 16.9 Eu–As (3.22 to 3.29 Å), 16.9 Eu–Pt (3.23 to 3.27 Å) and 5.6 Pt–As (2.48 Å) bonds per nm², for the two new faces together.", "The slab's two sides differ, so its energy and stress are their means, and any pair of numbers is in the order of the terminations.", "The slab is bare and stoichiometric. A learned potential (PET-OMat) chose its cut and starting positions, from which r²SCAN relaxed it, with its middle held. A reconstruction may have been missed, and no other thickness was tried.", "The values leave out spin–orbit coupling.", "The remaining notes are on the crystal's structure and ground state.", "r²SCAN can make the volume of a compound of divalent Eu 5% too small. It also binds trivalent Eu too weakly, by about 0.6 eV for each Eu atom beyond its usual error, in our test against measurement.", "r²SCAN puts europium's filled 4f states too high, which often closes a gap.", "r²SCAN can choose the wrong magnetic order in a metal."], "caution": "The crystal's structure or ground state is in some doubt; see the notes after the results.", "structure": {"cell": {"a": 4.215, "c": 14.988}, "sites": [["Eu", "4a", 0, 0, 0], ["Pt", "4a", 0, 0, 0.4166], ["As", "4a", 0, 0, 0.5817]], "relaxed_in": "r²SCAN", "starting_structure": "a calculated one from the Materials Project", "slab": {"atoms": 48, "thickness_A": 15.0, "surface_cell": {"a": 8.43, "b": 8.43, "gamma": 90.0}}}, "values": {"mean_surface_energy_J_per_m2": 1.38, "work_function_eV": [2.63, 2.45], "mean_tensile_surface_stress_averaged_over_directions_N_per_m": -1.2, "outer_atoms_move_out_from_slab_middle_A": [{"Eu": -0.37}, {"Eu": -0.45}], "moment_within_spheres_of_topmost_atoms_μB": [{"Eu": 6.8}, {"Eu": 6.84}], "their_moment_within_spheres_in_the_crystal_μB": [{"Eu": 6.74}, {"Eu": 6.74}]}, "ground_state": {"method": "r²SCAN", "program": "dft", "energy_above_hull_meV_per_atom": 0, "magnetic_order": "antiferromagnetic", "kind_of_order_is_decided_in_this_method": false}, "notes_on_the_results": {"notes": ["Another cut of this face gives 1.43 J/m², as the mean of its two sides.", "Another cut of this face gives 1.3 J/m², as the mean of its two sides.", "The remaining notes are on the crystal's structure and ground state.", "The magnetic order is undecided, since the lowest states are too close to rank with confidence.", "Spin–orbit coupling takes the ground state's density of states at the Fermi level from 0.73 to 1.20 per eV per atom. So large a change may come from a sharp peak, and is then unreliable."]}, "run_times": {"this_property": ["The learned potential PET-OMat, first guess at the structure, which DFT may not use (24 atoms): 10 s on 4 vCPUs (AMD EPYC).", "The learned potential PET-OMat, screening and relaxations of candidate slabs, 3 runs (at most 96 atoms): from 58 s (1 face) to 2.7 min (10 faces) on 16 vCPUs, summing to 4.8 min.", "r²SCAN relaxation in a fixed cell, 5 runs (48 atoms, spin-polarised, cell with vacuum): from 2.2 min (25 k-points, 4 steps) to 15 min (25 k-points, 6 steps) on 16 vCPUs, summing to 38 min.", "r²SCAN single point, 8 runs (spin-polarised): from 2.4 min (24 atoms, 441 k-points) to 13 min (48 atoms, 49 k-points, cell with vacuum) on 16 vCPUs, summing to 59 min.", "Together these used 27 vCPU-hours.", "These runs were for 5 cuts of its faces together."]}}